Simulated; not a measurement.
{"formula": "Ag2GeTe2S", "space_group": "Cmc2_1", "property": "point defect", "of": {"defect": "F on Te's site"}, "method": {"name": "HSE06 supercell at one k-point, with the atoms held where r²SCAN+rVV10 left them after a search in PBEsol, and corrected for its size", "program": "VASP 6.6.1, with our DFT code for the band gap and the permittivities, and pydefect 0.10.1 for the correction"}, "notes": ["Charges from +1 to −1 were calculated, in a supercell of 48 atoms whose images lie 10.0 Å apart. There, at one mean-value k-point, away from Γ, VASP relaxed eleven defect structures with PBEsol, and then, with r²SCAN+rVV10, the best at each charge that the defect held. A relaxation stops, often at its first step in the second functional, once it is predicted to gain under 4 meV more in the first or 8 meV in the second, and that gain is counted. One that runs out of steps may have up to 50 meV left. The size correction (after Kumagai and Oba) uses a static permittivity of 12.4 to 16.2 by axis, from our DFT code's perturbation theory with r²SCAN. That functional gives this crystal a direct gap of only 0.48 eV, so the permittivity is a rough one, from a coarse k-mesh that avoids the points of high symmetry.", "Only the nearest neighbours are listed, so longer bonds may be left out.", "The remaining notes are on the crystal's structure and ground state.", "r²SCAN+rVV10 puts Cu's and Ag's filled d levels too high, so such a compound's gap is typically 0.6 to 1.1 eV too narrow, and can close."], "values": {"host_band_gap_eV": 0.68, "stable_charges": [1, -1], "transition_levels": [{"charges": "+1/-1", "above_valence_band_eV": 0.41, "below_conduction_band_eV": 0.28}]}, "structure": {"cell": {"a": 13.102, "b": 7.352, "c": 6.824}, "sites": [["Ag", "8b", 0.1386, 0.1679, 0], ["Ge", "4a", 0, 0.355, 0.4977], ["Te", "8b", 0.1633, 0.1932, 0.3988], ["S", "4a", 0, 0.3616, 0.8517]], "relaxed_in": "r²SCAN+rVV10", "starting_structure": "a calculated one from the Alexandria database"}, "ground_state": {"method": "r²SCAN+rVV10", "program": "our DFT code", "energy_above_hull_meV_per_atom": 59, "magnetic_order": "none"}, "notes_on_the_results": {"notes": ["VASP then ran HSE06 on three of the defect's structures and on the perfect cell, with the atoms held. Those are the states that were stable in r²SCAN or might become so, and the hybrid hasn't tested any other charge. The valence-band top is the perfect cell's highest level, moved by r²SCAN's step from its k-point to the true top, and the gap of 0.7 eV is HSE06's by our DFT code. These values leave out spin–orbit coupling, which narrows the ground state's gap by 0.03 eV.", "As the Fermi level rises through the gap, the defect's charge goes from +1 to −1. (+1/−1) lies 0.41 eV above the valence-band top and 0.28 eV below the conduction-band bottom. It takes more than one electron at once (negative U), and there the charge 0 lies 0.18 eV higher.", "Counting from the valence-band top, the study from r²SCAN+rVV10's energies, in the same gap, has (+1/−1) at 0.29 eV.", "At a charge of +1, it has 1 Ge at 1.78 Å, where Te had 1 Ge at 2.54 Å and 3 Ag at 2.75 to 2.87 Å (of which 3 Ag are now 3.56 to 3.97 Å away), and lies 0.9 Å off the site. At a charge of −1, it has 1 Ge at 1.91 Å and 2 Ag at 2.47 to 2.57 Å, where Te had 1 Ge at 2.54 Å and 3 Ag at 2.75 to 2.87 Å (of which 1 Ag is now 4.62 Å away), and lies 1.0 Å off the site, and one Ge atom has moved 0.8 Å towards the defect's site."], "on_the_method": {"known_error": "Twenty donors' levels were 0.13 eV from measured ones on average, but the eight deeper than 0.1 eV were 0.3 off and the worst 1.2."}}, "run_times": {"this_property": ["Our DFT code, r²SCAN single point, 2 runs (12 atoms): 17 s (36 k-points) and 28 s (120 k-points) on 4 vCPUs (AMD EPYC).", "Our DFT code, r²SCAN single point with band energies, 2 runs (12 atoms, 72 k-points): 29 s (bands at 22 k-points) and 3.0 min (bands at 86 k-points) on 4 vCPUs (AMD EPYC).", "Our DFT code, HSE06 single point with band energies, 2 runs (12 atoms, 48 k-points): 3.8 min (bands at 4 k-points) and 3.8 min (bands at 5 k-points) on 16 vCPUs (AMD EPYC).", "Our DFT code, HSE06 single point (12 atoms, 48 k-points): 2.4 min on 16 vCPUs (AMD EPYC).", "Our DFT code, r²SCAN single point with band energies (12 atoms, 64 k-points, bands at 4 k-points): 19 s on 4 vCPUs (AMD EPYC).", "Our DFT code, r²SCAN DFPT permittivity and Born charges with their ground state (12 atoms, 36 k-points): 4.6 min on 16 vCPUs (AMD EPYC).", "Our DFT code, r²SCAN DFPT Γ-point phonons with their ground state (12 atoms, 36 k-points): 36 min on 16 vCPUs (AMD EPYC).", "pydefect, finite-size charge corrections, 12 runs: 1 to 2 s each on 4 vCPUs (Intel Xeon), summing to 23 s.", "Its runs, timed or not, include those on the perfect crystal, and the semilocal search for the defect's structures."]}}